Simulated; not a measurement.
{"formula": "KC3O4N3", "space_group": "C2/m", "property": "point defect", "of": {"defect": "K vacancy"}, "method": {"name": "DD-RSH-CAM supercell at one k-point, with the atoms held where r²SCAN left them after a search in PBEsol, and corrected for its size", "program": "VASP 6.6.1, with our DFT code for the band gap and the permittivities, our DFT code for the step to the valence-band top, and pydefect 0.10.1 for the correction", "known_error": "This sort of defect wasn't checked systematically, but donors' levels deeper than 0.1 eV were 0.4 eV from measured ones on average, and anion vacancies' 0.2 eV. Any check of this hybrid's levels against measurement, here or in the notes, used r²SCAN's step from the supercell's highest filled level to the valence-band top. None was repeated with the hybrid's own step, which is used here. That step is calculated in our DFT code, and is taken to be the same in VASP."}, "notes": ["Charges from +3 to −1 were calculated, in a supercell of 66 atoms whose images lie 9.7 Å apart. There, at one mean-value k-point, away from Γ, VASP relaxed eleven defect structures with PBEsol, and then, with r²SCAN, the best at each charge that the defect held. A relaxation stops, often at its first step in the second functional, once it is predicted to gain under 4 meV more in the first or 8 meV in the second, and that gain is counted. One that runs out of steps may have up to 50 meV left. The size correction (after Kumagai and Oba) uses a static permittivity of 4.1 to 9.9 by axis.", "In our tests on nine oxides of Zn, Cd or main-group metals, DD-RSH-CAM's gap was always wider than the measured one, by 0.7 eV on average. So this gap may be too wide, and levels may lie nearer one edge or both than is given.", "The remaining notes are on the crystal's structure and ground state.", "The gap in r²SCAN is typically 20 to 30% too narrow, by our tests."], "caution": "Some of these results are doubtful; see the notes after them.", "values": {"host_band_gap_eV": 2.63, "stable_charges": [0, -1], "transition_levels": [{"charges": "0/-1", "above_valence_band_eV": null, "below_conduction_band_eV": null}]}, "structure": {"cell": {"a": 11.751, "b": 9.658, "c": 5.267, "beta": 112.05}, "sites": [["K", "4i", 0.1654, 0, 0.3703], ["C", "4g", 0, 0.4262, 0], ["C", "8j", 0.081, 0.3893, 0.8661], ["O", "8j", 0.0534, 0.1553, 0.8117], ["O", "8j", 0.1917, 0.2518, 0.6901], ["N", "4i", 0.3708, 0, 0.2082], ["N", "8j", 0.1105, 0.2586, 0.7871]], "relaxed_in": "r²SCAN", "starting_structure": "a measured one from the Crystallography Open Database"}, "ground_state": {"method": "r²SCAN", "program": "our DFT code", "energy_above_hull_meV_per_atom": 700, "magnetic_order": "none"}, "notes_on_the_results": {"notes": ["VASP then ran DD-RSH-CAM on two of the defect's structures and on the perfect cell, with the atoms held. Those are the states that were stable in r²SCAN or might become so, and the hybrid hasn't tested any other charge. The valence-band top is the perfect cell's highest level, moved by DD-RSH-CAM's own step from its k-point to the true top, and the gap of 2.6 eV is DD-RSH-CAM's by our DFT code. The step from the perfect cell's highest filled level to the valence-band top is 0.46 eV, by two DD-RSH-CAM runs in our DFT code on r²SCAN's structures: the perfect supercell at its one k-point, and the crystal's own cell on a k-mesh. Having only one k-point shifts that level, usually downwards through the exact exchange, and counting the step from it cancels that error. DD-RSH-CAM's share of exact exchange falls from 100% at short range to 28% at long range, which is the inverse of the crystal's electronic permittivity, and is half way between at 0.4 Å.", "A carrier that is widely spread in r²SCAN isn't shown to be localised in the hybrid. In so small a cell its exchange with itself and the size correction then make its level too deep, so that isn't settled. In our tests such acceptors came out 0.15 to 0.35 eV deeper than measured.", "As the Fermi level rises through the gap, the defect's charge goes from 0 to −1. (0/−1) isn't settled, and came out 0.73 eV above the valence-band top and 1.90 eV below the conduction-band bottom. No positive state was found to be stable in the gap.", "Counting from the valence-band top, the study from r²SCAN's energies, in HSE06's gap of 1.6 eV, has (0/−1) not settled.", "At a charge of 0, with one unpaired electron and 60% of the atoms' spin on four C, two N and one O, its 10 nearest O (at first 2.82 to 3.42 Å away) move about 0.05 Å outwards, and its nearest N (at first 2.85 Å away) moves by under 0.05 Å on average. At a charge of −1, its 10 nearest O (at first 2.82 to 3.42 Å away) move about 0.05 Å outwards, and its nearest N (at first 2.85 Å away) moves by under 0.05 Å on average.", "At a charge of 0, DD-RSH-CAM leaves a force of 0.8 eV/Å, net of any in the perfect cell, on an atom, so that state might gain up to some tenths of an eV by relaxing. At a charge of 0 the structure wasn't relaxed in the hybrid, and may spread the hole too far in so polar a crystal, so its level may be deeper."]}, "run_times": {"this_property": ["Our DFT code, r²SCAN DFPT permittivity and Born charges with their ground state (22 atoms, 90 k-points, further k-points of its own for the field's response): 1.8 min on 16 vCPUs (Intel Xeon).", "Our DFT code, RPA@r²SCAN dielectric matrix at one q-point with its ground state (22 atoms, 2 k-points, 1,156 empty bands, 150 eV screening cutoff): 32 s on 16 vCPUs (Intel Xeon).", "Our DFT code, DD-RSH-CAM single point (22 atoms, 75 k-points): 4.5 min on 16 vCPUs (AMD EPYC).", "Our DFT code, DD-RSH-CAM's screened stand-in single point with band energies (22 atoms, 75 k-points, bands at 4 k-points): 6.0 min on 16 vCPUs (Intel Xeon).", "Our DFT code, r²SCAN single point (22 atoms, 36 k-points): 13 s on 4 vCPUs (Intel Xeon).", "Our DFT code, HSE06 single point with band energies (22 atoms, 75 k-points, bands at 4 k-points): 3.3 min on 16 vCPUs (AMD EPYC).", "Our DFT code, r²SCAN single point with band energies (22 atoms, 75 k-points, bands at 4 k-points): 16 s on 4 vCPUs (Intel Xeon).", "Our DFT code, r²SCAN DFPT Γ-point phonons, permittivity and Born charges with their ground state (22 atoms, 90 k-points, further k-points of its own for the field's response): 1.7 min on 16 vCPUs (AMD EPYC).", "pydefect, finite-size charge corrections, 26 runs: 2 to 5 s each on 4 vCPUs, summing to 65 s.", "Our DFT code, DD-RSH-CAM single point of the perfect supercell for the step to the valence-band top (66 atoms, 1 k-point): 38 s on 16 vCPUs (Intel Xeon).", "Our DFT code, DD-RSH-CAM single point with band edges for the step to the valence-band top (22 atoms, 80 k-points): 95 s on 16 vCPUs (Intel Xeon).", "Its runs, timed or not, include those on the perfect crystal, and the semilocal search for the defect's structures."]}}